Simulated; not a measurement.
{"what": "Modifying a surface, as before an etch: added N, on bare Au(100)", "coverage": "8 N atoms in the cell, which is 5.9 per nm², or 1/2 for each (1×1) cell of the unreconstructed face", "series": "The coverage changes, through 1, 4, 8, 12, 16 and 24 in the cell.", "method": "Plane-wave PAW DFT in our DFT code, with a smooth cutoff centred on 570 eV, a Γ-centred 3×3 mesh, a dipole correction, and Gaussian smearing of 0.2 eV, extrapolated to zero. Slabs and gases were relaxed in r²SCAN+rVV10. RPBE and rev-vdW-DF2 are single points on the r²SCAN+rVV10 structures and lattice, and of those only rev-vdW-DF2 has dispersion. The cell keeps the untreated lattice, so a modified layer can be strained. Energies have no zero-point, thermal or spin–orbit terms, and none is a barrier. Each slab's energy had a search for lower electronic states, spin-polarised ones included. Each gas is the lowest of a few shapes, in each functional's own lowest spin, which needn't be the measured ground state.", "starting_surface": "Au₈₀, over 134.5 Å². The slab was cut from the bulk crystal, with 5 atomic layers. The lowest 2 are held at the bulk's places. It lacks any reconstruction that needs a larger cell or another number of atoms, which the real clean face can have.", "search": "Basin hopping with short anneals, on the learned potentials PET-MAD-XS and PET-MAD-S (1.6), which have no spin, tried 12,632 structures, with the added atoms on the surface, in its bonds and beneath it. From the lowest, 400 more were tried on another learned potential. In at least one round the lowest there didn't count, as part of its layer had come off or stood too high. The lowest structures on like materials, at a lower coverage (repeated at other sites) and with other added elements were also tried here, first on a learned potential. The surface's own atoms could move, but none was added or lost. A structure didn't count if a molecule had come off, if two like added atoms had bonded, if one lay among the held atoms, or if it stood over 6 Å above the starting top. DFT calculated 20 of them and relaxed 20, with PET-MAD-S choosing the optimiser's steps. DFT ranked them without spin, apart from the few that had a search for lower states. The lowest in this cell needn't be the real surface's form, nor one that it can reach.", "known_errors": "This kind's check against measurements passed for structures, and missed for energies and levels. In r²SCAN+rVV10, 25 bond lengths of adatoms on metals, Si and Ge were off by a mean 1.3% (0.03 Å), and the commonest site was right in all 30 layers, though for I on Ni(100) the lowest structure was a rebuilt one, and not the measured overlayer. It overbound H, O, Cl and I on metals by a mean 12% of the bond to the free atom (0.41 eV in 14 cases, against a mark of 8%), and by 28% in the four with a halogen. On those 14, rev-vdW-DF2 erred by 12% and RPBE by 5%. They take the lowest calculated coverage, which can be below the measured one. In r²SCAN+rVV10, eight changes of a work function, ionisation energy or electron affinity were off by a mean 38% (0.51 eV, against a mark of 25%), and 11 of 12 measured signs were right. The largest error was 87% (2.6 eV), for O on diamond, where the search found a rebuilt layer that the real surface needn't have. Against nine measured enthalpies of reactions among main-group gases, the bare electronic energies were off by a mean 2% (0.16 eV) in r²SCAN+rVV10, 8% in RPBE, 5% in rev-vdW-DF2 and 2% in HSE06. Against four of tungsten's fluorides, which also lack spin–orbit coupling, r²SCAN+rVV10 overbound by a mean 7% (0.9 eV). Removal energies haven't been checked against measurements, and aren't etch rates. They can jump by several eV between coverages, with how well the hole heals. Of about 1,600 whose remaining atoms another calculation also reached, a fifth were over 10% lower with the rest in its lowest known form. RPBE's removal energies can be far below the others'. In one test each on Si, TiN and HfO₂, relaxing the slabs in RPBE at its own volume raised them by 1, 5 and 19% (up to 0.65 eV), which closed under a fifth of that difference. A second search, twice as hard and from another seed, ended over 0.05 eV a cell above or below the first in 3 of 78 plain overlayers, and in 33 of 76 rebuilt layers. Those 33 differed by a median 3% of the mean reaction energy (0.04 eV), and four by over 10%. On the same structures and one k-point, VASP differed from our DFT code by a mean 0.7% in both 173 reaction energies (0.01 eV) and 100 removal energies (0.03 eV). Lower structures can still have been missed. A rebuilt layer's shift of levels depends on the structure that its search ended in, which all the methods share. In 76 such layers a second search moved it by a mean 22% (0.24 eV) in r²SCAN+rVV10, and by up to 2 eV, with a change of sign. It moved 78 plain overlayers' shifts by a mean 4%, and seven of those by 0.05 to 0.5 eV.", "lowest_structure_in_r²SCAN+rVV10": "Back bonds broken in the cell: 8. Added atoms that lie beneath a neighbour: 0. A structure with no broken back bond, and no added atom beneath a neighbour, is within 0.01 eV for each added atom, which is too near to rank.", "reaction_energies_eV (negative is downhill)": [{"reaction": "1/2 N₂(g) → N(surface)", "mean_from_the_starting_surface": {"r²SCAN+rVV10": 2.24, "RPBE": 2.68, "rev-vdW-DF2": 2.25}, "methods_on_its_sign": "they agree", "mean_from_4_to_8_in_the_cell": {"r²SCAN+rVV10": 2.33, "RPBE": 2.83, "rev-vdW-DF2": 2.38}}, {"reaction": "N(g) → N(surface)", "mean_from_the_starting_surface": {"r²SCAN+rVV10": -2.56, "RPBE": -2.38, "rev-vdW-DF2": -2.9}, "methods_on_its_sign": "they agree"}, {"reaction": "NH₃(g) → N(surface) + 3/2 H₂(g)", "mean_from_the_starting_surface": {"r²SCAN+rVV10": 3.23, "RPBE": 3.48, "rev-vdW-DF2": 3.09}, "methods_on_its_sign": "they agree"}], "taking_off_an_atom": {"about": "The energy to take one atom of the surface into the gas, alone or with ligands from within 5 Å. PET-MAD-S ranked up to 12 unlike atoms that have enough within that reach, mostly with only their own and the nearest others, and DFT relaxed what the easiest of those left behind. That had no further search, so each value is an upper bound on its reaction's energy in this cell. A lone atom was taken from a modified site. Bonds and moves are net changes, since a like atom can drop into the hole. Only these products were tried.", "from_this_surface": [{"leaves_as": "Au(g)", "its_unpaired_electrons_in_r²SCAN+rVV10": 1, "energy_eV": {"r²SCAN+rVV10": 3.53, "RPBE": 1.96, "rev-vdW-DF2": 3.02}, "methods_on_the_sign": "they agree", "bonds_cut": {"Au–Au": 8, "Au–N": 2}, "atoms_tried": 3, "largest_move_of_the_rest_Å": 0.24}], "from_the_starting_surface": [{"leaves_as": "Au(g)", "its_unpaired_electrons_in_r²SCAN+rVV10": 1, "energy_eV": {"r²SCAN+rVV10": 4.23, "RPBE": 2.85, "rev-vdW-DF2": 3.81}, "methods_on_the_sign": "they agree", "bonds_cut": {"Au–Au": 8}, "atoms_tried": 1, "largest_move_of_the_rest_Å": 0.12}]}, "the_modified_layer": {"about": "All in r²SCAN+rVV10, as means over each group. For the surface's own atoms, two numbers are the values before and after the modification. Bonds are judged by distance. A back bond joins two of the starting surface's atoms, other than H and terminal groups, and counts as broken once it's 25% longer or another atom has gone into it. ICOHP (more negative for a stronger covalent bond, and not a bond energy) and the bond order ICOBI come from our DFT code's own, still provisional projection, and compare only between bonds of the same elements. Bader's charges are left out where their basins are in doubt. Löwdin's depend on the projection, and show only trends.", "added_atoms": [{"atoms": "4 N, bonded to 4 Au", "height_over_those_Å": 0.24, "Bader_charge_e": -0.88, "Löwdin_charge_e": -1.0, "N–Au": {"length_Å": 2.063, "ICOHP_eV": -3.39, "ICOBI": 0.46}}, {"atoms": "4 N, bonded to 5 Au", "height_over_those_Å": 0.4, "Bader_charge_e": -0.93, "Löwdin_charge_e": -1.07, "N–Au": {"length_Å": 2.129, "range_Å": [2.06, 2.25], "ICOHP_eV": -2.79, "ICOBI": 0.37}}], "lowest_and_highest_added_atom_over_the_starting_top_Å": [0.17, 0.77], "mean_distance_to_the_nearest_like_added_atom_Å": {"N": 4.1}, "the_surface's_atoms": [{"atoms": "4 Au, bonded to 1 N of the added atoms", "rise_Å": -0.05, "Bader_charge_e": [0.04, 0.12], "change_of_Löwdin_charge_e": 0.12, "back_bonds_an_atom": {"before": 12.0, "kept": 12.0}, "kept_back_bonds": {"to": "Au", "length_Å": [2.894, 2.973], "ICOHP_eV": [-0.64, -0.53], "ICOBI": [0.091, 0.079]}}, {"atoms": "16 Au, bonded to 2 N of the added atoms", "rise_Å": 0.38, "Bader_charge_e": [-0.05, 0.38], "change_of_Löwdin_charge_e": 0.46, "back_bonds_an_atom": {"before": 8.0, "kept": 7.5, "broken": 0.5}, "kept_back_bonds": {"to": "Au", "length_Å": [2.892, 3.026], "ICOHP_eV": [-0.72, -0.34], "ICOBI": [0.117, 0.054]}}], "broken_back_bonds_in_the_cell": 8}, "levels_eV": {"work_function_before_and_after": {"r²SCAN+rVV10": [5.12, 5.32], "RPBE": [4.85, 4.98], "rev-vdW-DF2": [5.31, 5.42]}, "its_change": {"r²SCAN+rVV10": 0.2, "RPBE": 0.13, "rev-vdW-DF2": 0.12}}, "other_structures": {"others_that_r²SCAN+rVV10_relaxed_to_within_0.01_to_0.2_eV_a_cell": 3, "some_with_other_sites_or_bonds (which needn't be the next lowest)": [{"r²SCAN+rVV10_energy_above_this_one_eV_a_cell": 0.06, "added_atoms": "4 N bonded to 4 Au; 4 N bonded to 5 Au. Broken bonds of the surface's own: 0."}]}, "structure": {"about": "Relaxed in r²SCAN+rVV10, in Cartesian Å, and without its 48 deepest atoms.", "cell": [[11.597, 0.0, 0.0], [0.0, 11.597, 0.0], [0.0, 0.0, 28.0]], "added": ["N 8.70 8.70 10.95", "N 2.90 2.90 10.95", "N 5.80 5.80 10.94", "N 0.00 11.60 10.94", "N 5.80 11.59 10.36", "N 2.90 8.70 10.35", "N 8.70 2.90 10.35", "N 0.00 5.80 10.35"], "others": ["Au 1.45 1.45 11.12", "Au 4.35 4.35 11.12", "Au 7.25 7.24 11.12", "Au 10.15 10.14 11.12", "Au 7.25 1.45 10.54", "Au 4.35 10.14 10.54", "Au 10.15 4.35 10.53", "Au 1.45 7.25 10.53", "Au 1.51 4.28 10.30", "Au 10.09 7.31 10.30", "Au 7.31 10.08 10.29", "Au 4.41 7.19 10.29", "Au 10.21 1.39 10.29", "Au 4.29 1.51 10.29", "Au 7.19 4.41 10.29", "Au 1.39 10.21 10.29", "Au 8.66 5.84 8.22", "Au 11.56 8.73 8.22", "Au 0.04 2.86 8.21", "Au 2.94 5.76 8.21", "Au 5.84 8.66 8.21", "Au 8.73 11.56 8.21", "Au 5.76 2.94 8.21", "Au 2.86 0.04 8.21", "Au 8.70 8.70 8.11", "Au 2.90 2.90 8.11", "Au 5.80 0.00 8.10", "Au 5.80 5.80 8.10", "Au 11.60 11.60 8.10", "Au 11.60 5.80 8.10", "Au 2.90 8.70 8.10", "Au 8.70 2.90 8.10"]}, "second_code": {"method": "r²SCAN+rVV10 single points on the same structures, in our DFT code and in VASP (600 eV), in eV. Both use one k-point, so they compare the codes and aren't converged values.", "1/2 N₂(g) → N(surface)": {"our DFT code": 2.23, "VASP": 2.24}}, "run_times": ["r²SCAN+rVV10 relaxation of the starting surface in our DFT code, with other functionals' single points (80 atoms): 1,830 s on 16 vCPUs (AMD EPYC).", "r²SCAN+rVV10 relaxations of a gas in our DFT code, with other functionals' single points, 5 runs (1 to 4 atoms): 29 to 352 s each on 8 vCPUs (AMD EPYC, Intel Xeon).", "relaxations with the treatment undone, on the learned potential PET-MAD-S (1.6): 30 s on 32 vCPUs (AMD EPYC 9755).", "r²SCAN+rVV10 relaxations of the surfaces that products leave behind, in our DFT code, with other functionals' single points, 2 runs (79 to 87 atoms): 999 to 2,673 s each on 32 vCPUs (AMD EPYC, AMD EPYC 9755).", "basin hopping on the learned potentials PET-MAD-XS and PET-MAD-S (1.6), 2 runs (88 atoms): 1,229 to 1,569 s each on 16 vCPUs (AMD EPYC).", "relaxations with a learned potential, and not DFT, 3 runs (88 atoms): 2 to 18 s each on one shared H100.", "r²SCAN+rVV10 relaxations of a coverage's candidates in our DFT code, with other functionals' single points (88 atoms): 8,665 s on 32 vCPUs (AMD EPYC).", "single point with r²SCAN+rVV10 in our DFT code, 2 runs (80 to 88 atoms): 358 to 742 s each on 16 vCPUs (AMD EPYC 9755)."]}